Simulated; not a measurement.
{"formula": "La5Si3C", "space_group": "P6_3/mcm", "property": "optical response and colour of a metal", "method": {"name": "r²SCAN", "program": "dft", "known_error": "In our tests on 21 metals, its reflectance near 633 nm missed the measured one by 4 percentage points in the median, but by 19 to 28 in copper, TiN and AuAl₂, and in an earlier test by 38 in VN."}, "notes": ["The spectrum is that of independent particles, without local fields or spin–orbit coupling. The free electrons' damping isn't calculated, but taken as 0.1 eV. The transitions between bands are smeared by 0.1 eV, and their lifetimes, which would smooth peaks and dips, are left out.", "A reflectance is a flat surface's at normal incidence, and the colour is that of its mirror reflection in daylight. They and ε are means over polarisations. The film is free-standing and has that mean ε, and the sunlight is AM1.5G. The sphere is far smaller than the wavelength, and a value for a range is a mean over photon energy. The dip is the lowest clear local minimum from 390 to 750 nm, and its place is only rough.", "r²SCAN misplaces the f levels of La, so the transitions from or to them are unreliable.", "The lowest plasmon is taken as the first energy at which ε₁ rises through zero with an ε₂ under 2, or under 5 if that zero is sharp. The strongest peak of energy loss can lie far higher. Over 8 eV ε₁ often grazes zero, so the plasmon can be many eV wide, and another zero could have counted. Its energy hasn't been tested against measurement."], "structure": {"cell": {"a": 8.953, "c": 7.014}, "sites": [["La", "4d", "1/3", "2/3", 0], ["La", "6g", 0.2211, 0, 0.25], ["Si", "6g", 0.5828, 0, 0.25], ["C", "2b", 0, 0, 0]], "relaxed_in": "r²SCAN", "starting_structure": "a guess, made by putting other elements into another crystal's structure, and relaxing or resizing it with learned potentials"}, "values": {"unscreened_plasma_energy_of_free_electrons_eV": 1.48, "least_unscreened_plasma_energy_over_polarisations_eV": 1.08, "polarisation_of_plasmon_and_onset": "along c", "lowest_plasmon_eV": 12.77, "interband_onset_eV": null, "reflectance_percent": {"450 nm": 46, "550 nm": 46, "633 nm": 45, "650 nm": 44}, "permittivity_at_633_nm": {"ε1": 8.5, "ε2": 16}, "dip_in_reflectance": {"wavelength_nm": 690, "reflectance_percent": 42}, "interband_ε2": {"0.5 eV": 26, "0.75 eV": 22, "1 eV": 26, "1.25 eV": 20, "1.5 eV": 16, "2 eV": 17, "3 eV": 13, "5 eV": 9.4}, "colour_CIELAB": {"L*": 74, "a*": -1, "b*": 1, "C*": 1}, "sunlight_absorbed_by_an_opaque_piece_percent": 53, "daylight_through_a_10_nm_film_percent": 27, "width_of_hyperbolic_range_eV": 0.0, "absorption_of_a_small_sphere_in_water_um2_per_um3": {"400 to 700 nm": 15, "700 to 1350 nm": 5.9}, "mean_interband_ε2_from_800_to_2500_nm": 22}, "ground_state": {"method": "r²SCAN", "program": "dft", "energy_above_hull_meV_per_atom": 101, "magnetic_order": "none"}, "notes_on_the_results": {"notes": ["The free electrons' plasma energy is 1.48 eV (1.1 across c and 2.1 along c). The plasmon is given for light polarised along c, where the crystal conducts best. That polarisation's ε₁ first rises through zero at 0.41 eV, but with an ε₂ of 26 that is too damped to count as a plasmon. The lowest zero that is sharp, or has little loss, is the plasmon at 12.77 eV.", "Up to 8 eV, the mean ε₂ of the transitions between bands has a local peak of 10 at 5.1 eV. For light polarised along c, the ε₂ of the transitions between bands is already over 1 at 0.3 eV, the lowest energy that is looked at, so no onset is given. A clear window, in which it stays under 1 just above the plasmon, is looked for only where the plasmon lies under 5 eV.", "At 633 nm, depending on the polarisation, it reflects 43% across c and 49% along c, a contrast of 6 points.", "The absorption of a small sphere of it in water has no strong, clear peak between 0.5 and 5 eV, but rises to 46 μm² per μm³ by 5 eV. The sphere's plasmon needs ε₁ near −3.5 and a small ε₂.", "From 4.08 eV to 4.83 eV, ε₁ is negative for one polarisation and positive for another, and that is the widest of several such stretches. But to count as hyperbolic it has to be larger in size than ε₂ in both, and no such range is 0.05 eV wide. Within that stretch it comes nearest at 4.28 eV, where ε is 1.6 + 6.6i across c and −1.3 + 7.7i along c."]}, "run_times": {"this_property": ["r²SCAN single point with independent-particle optics (18 atoms, 150 k-points, 325 bands, k·p interpolation between the k-points): 5.4 min on 4 vCPUs (Intel Xeon)."]}}